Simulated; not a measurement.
{"formula": "Ag2HgSnSe2S2", "space_group": "C2", "property": "surface energy and band edges", "of": {"face": "(0 0 1)", "terminations": ["half a plane of Hg, with Se at 0.76 Å beneath it as cut", "half a plane of Hg, with Se at 0.76 Å beneath it as cut"]}, "method": {"name": "r²SCAN+rVV10 on a slab, with HSE06 for the band edges that are marked so", "program": "dft", "known_error": "In our tests on ten faces, ionisation energies were on average 0.4 eV off in HSE06 and 0.8 in r²SCAN, and up to 1.1 and 1.7 too low (MgO), and seven faces' affinities 0.3 and 0.4 eV off on average, and up to 0.9 and 1.2; the surface energy is untested."}, "notes": ["The cut leaves half of one plane on each side, and a face that ends in a whole plane can have very different values.", "The cut breaks 5.1 Ag–Se (2.64 Å), 2.6 Hg–S (2.63 Å) and 2.6 Hg–Se (2.64 Å) bonds per nm², for the two new faces together.", "The slab's two sides end in the same planes, but their atoms may lie differently, so its energy and stress are their means, and any pair of numbers has one for each.", "The slab is bare and stoichiometric. A learned potential (PET-OMat) chose its cut and starting positions, from which r²SCAN+rVV10 relaxed it, with its middle held. A reconstruction may have been missed.", "The remaining notes are on the crystal's structure and ground state.", "The ground state's two gaps alone don't show whether spin–orbit coupling has inverted the bands.", "r²SCAN+rVV10 puts Cu's and Ag's filled d levels too high, so such a compound's gap is typically 0.6 to 1.1 eV too narrow, and can close."], "caution": "Some of these results are doubtful; see the notes after them.", "values": {"mean_surface_energy_J_per_m2": 0.4, "ionisation_energy_eV": [5.48, 5.53], "electron_affinity_eV": [5.28, 5.32], "ionisation_energy_hse06_eV": [5.84, 5.88], "electron_affinity_hse06_eV": [5.09, 5.13], "mean_tensile_surface_stress_averaged_over_directions_N_per_m": 0.2, "outer_atoms_move_out_from_slab_middle_A": [{"Hg": -1.15}, {"Hg": -1.15}]}, "structure": {"cell": {"a": 13.379, "b": 5.81, "c": 5.873, "beta": 115.6}, "sites": [["Ag", "4c", 0.2463, 0, 0.2898], ["Hg", "2a", 0, 0.5577, 0], ["Sn", "2b", 0, 0.0416, 0.5], ["Se", "4c", 0.1335, 0.7855, 0.8565], ["S", "4c", 0.1155, 0.2673, 0.3618]], "relaxed_in": "r²SCAN+rVV10", "starting_structure": "a calculated one from the Open Quantum Materials Database", "slab": {"atoms": 64, "thickness_A": 21.2, "surface_cell": {"a": 7.29, "b": 10.99, "gamma": 76.0}}}, "ground_state": {"method": "r²SCAN+rVV10", "program": "dft", "energy_above_hull_meV_per_atom": 29, "magnetic_order": "none"}, "notes_on_the_results": {"notes": ["Relaxing moves Hg atoms by up to 1.3 Å, so the values are of a face that has rearranged, and may no longer end as it was cut.", "The values leave out spin–orbit coupling, which takes the crystal's gap from 0.20 to 0.18 eV, and can move both band edges. If it inverts the bands, the real face may have states that cross the gap.", "Another cut of this face, which the learned potential puts about as low or lower, wasn't calculated to the end or failed a check."]}, "run_times": {"this_property": ["The learned potential PET-OMat, first guess at the structure, which DFT may not use (8 atoms): 11 s on 4 vCPUs (AMD EPYC).", "The learned potential PET-OMat, screening and relaxations of candidate slabs, 3 runs (at most 128 atoms): from 82 s (1 face) to 5.4 min (15 faces) on 16 vCPUs (AMD EPYC), summing to 8.2 min.", "r²SCAN+rVV10 relaxation in a fixed cell, 7 runs (cell with vacuum): from 40 s (32 atoms, 16 k-points, 5 steps) to 2.9 min (64 atoms, 12 k-points, 7 steps) on 16 vCPUs, summing to 11 min.", "r²SCAN+rVV10 single point, 18 runs: from 19 s (16 atoms, 105 k-points) to 4.0 min (64 atoms, 40 k-points, cell with vacuum) on 16 vCPUs, summing to 23 min.", "r²SCAN+rVV10 single point, 2 runs: 28 s (24 atoms, 9 k-points, cell with vacuum) and 32 s (8 atoms, 150 k-points) on 4 vCPUs (AMD EPYC).", "r²SCAN+rVV10 single point with band energies, 2 runs (cell with vacuum): 67 s (32 atoms, 25 k-points, bands at 28 k-points) and 3.0 min (64 atoms, 12 k-points, bands at 17 k-points) on 16 vCPUs.", "r²SCAN+rVV10 single point with band energies, 2 runs (8 atoms, bands at 1 k-point): 14 s (75 k-points) and 19 s (5×5×5 k-mesh) on 4 vCPUs (AMD EPYC).", "HSE06 single point with band energies, 2 runs (8 atoms, 75 k-points): 34 s (bands at 1 k-point) and 36 s (bands at 5 k-points) on 16 vCPUs (AMD EPYC).", "HSE06 single point, 2 runs: 72 s (8 atoms, 75 k-points) and 8.8 min (24 atoms, 9 k-points, cell with vacuum) on 16 vCPUs (AMD EPYC).", "HSE06 single point (48 atoms, 6 k-points, cell with vacuum): 26 min on 32 vCPUs (AMD EPYC).", "Together these used 29 vCPU-hours.", "These runs were for 5 cuts of its faces together."]}}